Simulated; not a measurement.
{"formula": "BiInS2", "space_group": "C2/c", "property": "optical response and colour of a metal", "method": {"name": "r²SCAN+rVV10", "program": "dft", "known_error": "In our tests on 21 metals, its reflectance near 633 nm missed the measured one by 4 percentage points in the median, but by 19 to 28 in copper, TiN and AuAl₂, and in an earlier test by 38 in VN."}, "notes": ["The spectrum is that of independent particles, without local fields or spin–orbit coupling. The free electrons' damping isn't calculated, but taken as 0.1 eV. The transitions between bands are smeared by 0.1 eV, and their lifetimes, which would smooth peaks and dips, are left out.", "A reflectance is a flat surface's at normal incidence, and the colour is that of its mirror reflection in daylight. They and ε are means over polarisations. The film is free-standing and has that mean ε, and the sunlight is AM1.5G. The sphere is far smaller than the wavelength, and a value for a range is a mean over photon energy. The dip is the lowest clear local minimum from 390 to 750 nm, and its place is only rough.", "The lowest plasmon is taken as the first energy at which ε₁ rises through zero with an ε₂ under 2, or under 5 if that zero is sharp. The strongest peak of energy loss can lie far higher. Over 8 eV ε₁ often grazes zero, so the plasmon can be many eV wide, and another zero could have counted. Its energy hasn't been tested against measurement."], "structure": {"cell": {"a": 17.09, "b": 3.641, "c": 6.649, "beta": 105.08}, "sites": [["Bi", "4a", 0, 0, 0], ["In", "4c", 0.25, 0.25, 0], ["S", "8f", 0.1614, 0.2331, 0.6107]], "relaxed_in": "r²SCAN+rVV10", "starting_structure": "a calculated one from the Alexandria database"}, "values": {"unscreened_plasma_energy_of_free_electrons_eV": 4.59, "least_unscreened_plasma_energy_over_polarisations_eV": 0.59, "polarisation_of_plasmon_and_onset": "in the direction in which the crystal conducts best", "lowest_plasmon_eV": 16.61, "interband_onset_eV": null, "reflectance_percent": {"450 nm": 30, "550 nm": 30, "633 nm": 36, "650 nm": 38}, "permittivity_at_633_nm": {"ε1": 5.7, "ε2": 3.3}, "dip_in_reflectance": {"wavelength_nm": 500, "reflectance_percent": 27}, "interband_ε2": {"0.5 eV": 5.1, "0.75 eV": 1.5, "1 eV": 0.89, "1.25 eV": 0.83, "1.5 eV": 1.3, "2 eV": 3.2, "3 eV": 11, "5 eV": 7.5}, "colour_CIELAB": {"L*": 62, "a*": 7, "b*": 1, "C*": 7}, "sunlight_absorbed_by_an_opaque_piece_percent": 49, "daylight_through_a_10_nm_film_percent": 61, "width_of_hyperbolic_range_eV": 1.64, "absorption_of_a_small_sphere_in_water_um2_per_um3": {"400 to 700 nm": 21, "700 to 1350 nm": 12}, "mean_interband_ε2_from_800_to_2500_nm": 1.4}, "ground_state": {"method": "r²SCAN+rVV10", "program": "dft", "energy_above_hull_meV_per_atom": 43, "magnetic_order": "none"}, "notes_on_the_results": {"notes": ["The free electrons' plasma energy is 4.59 eV (5.9 along c, 5.3 along b and 0.6 perpendicular to the bc plane). The plasmon is given for light polarised in the direction in which the crystal conducts best. That polarisation's ε₁ first rises through zero at 2.37 eV, but with an ε₂ of 2.6 that is too damped to count as a plasmon. With such a loss a zero counts only if its width is under a fifth of its energy, and this one's width is 0.88 eV. The lowest zero that is sharp, or has little loss, is the plasmon at 16.61 eV.", "Up to 8 eV, the mean ε₂ of the transitions between bands has local peaks of 11 at 3.0 eV and 7.2 at 6.6 eV. For light polarised in the direction in which the crystal conducts best, the ε₂ of the transitions between bands is already over 1 at 0.3 eV, the lowest energy that is looked at, so no onset is given. A clear window, in which it stays under 1 just above the plasmon, is looked for only where the plasmon lies under 5 eV.", "At 633 nm, by axis, ε is −2.5 + 2.6i along c, 1.1 + 3.2i along b and 18 + 4.2i perpendicular to the bc plane. Depending on the polarisation, the reflectance runs from 19 to 51%, a contrast of 32 points.", "Between 0.5 and 5 eV, a small sphere of it in water absorbs with its most prominent peak at 1.84 eV, where its cross-section for each volume is 36 μm² per μm³ and ε is −3.7 + 2.4i for the polarisation that absorbs most. The sphere's plasmon needs ε₁ near −3.5 and a small ε₂.", "From 0.3 eV, the lowest energy that is looked at, to 1.94 eV the crystal is hyperbolic: ε₁ is negative for one polarisation and positive for another, and in both larger in size than ε₂. The loss matters least at 1.04 eV, where ε is −28 + 4.1i along c and 14 + 0.66i perpendicular to the bc plane. Its upper end is set by the negative ε₁, and just beyond it ε is −2.5 + 2.6i along c.", "The remaining notes are on the crystal's structure and ground state.", "Another structure of this formula, one from Alexandria in space group P2_1/m, lies 13 meV per atom below the crystal."]}, "run_times": {"this_property": ["r²SCAN+rVV10 single point with independent-particle optics (8 atoms, 336 k-points, 56 empty bands): 23 min on 16 vCPUs (AMD EPYC)."]}}